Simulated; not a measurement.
{"formula": "Sr6Nb2O11", "space_group": "P1", "property": "infrared spectrum", "method": {"name": "r²SCAN, from the harmonic vibrations at Γ and the Born charges", "program": "dft", "known_error": "In our tests of r²SCAN on 200 measured infrared and Raman lines of 41 crystals, half of the frequencies were within 1.6% and nine in ten within 7%, soft ones worst, but no intensity was compared with a measurement."}, "notes": ["By symmetry, the optical modes are 111A, seen in both Raman and infrared spectra.", "Only a few kinds of bond are examined in naming a mode's motion, so it may also stretch others.", "The lines are at their harmonic, transverse frequencies. Stability away from Γ wasn't calculated. Intensities are areas, averaged over directions and for a mole of the formula as it's written. A relative one has the largest as 100. Only the main shares of the kinetic energy are given.", "The remaining notes are on the crystal's structure and ground state.", "In a wide-gap oxide of Ti, V, Nb, Ta, Mo or W, the gap in r²SCAN is typically 0 to 15% below the measured edge of absorption, by our tests."], "caution": "Some of these results are doubtful; see the notes after them.", "values": {"infrared_active_lines": 111, "strongest_line_cm-1": 582, "its_intensity_km_per_mol": 1352, "total_intensity_km_per_mol": 16649, "highest_polar_longitudinal_frequency_cm-1": 784, "lines": [{"frequency_cm-1": 46, "symmetry": "A", "relative_intensity": 0, "raman_active": true, "kinetic_energy": "Sr 65%, Nb 18%, O 17%"}, {"frequency_cm-1": 47, "symmetry": "A", "relative_intensity": 0, "raman_active": true, "kinetic_energy": "Sr 67%, Nb 17%, O 16%"}, {"frequency_cm-1": 56, "symmetry": "A", "relative_intensity": 0, "raman_active": true, "kinetic_energy": "Sr 61%, Nb 20%, O 19%"}, {"frequency_cm-1": 58, "symmetry": "A", "relative_intensity": 0, "raman_active": true, "kinetic_energy": "Sr 62%, Nb 20%, O 18%"}, {"frequency_cm-1": 82, "symmetry": "A", "relative_intensity": 2, "raman_active": true, "kinetic_energy": "Sr 70%, O 19%"}, {"frequency_cm-1": 83, "symmetry": "A", "relative_intensity": 2, "raman_active": true, "kinetic_energy": "Sr 76%, O 17%"}, {"frequency_cm-1": 89, "symmetry": "A", "relative_intensity": 2, "raman_active": true, "kinetic_energy": "Sr 85%"}, {"frequency_cm-1": 90, "symmetry": "A", "relative_intensity": 1, "raman_active": true, "kinetic_energy": "Sr 79%"}, {"frequency_cm-1": 94, "symmetry": "A", "relative_intensity": 1, "raman_active": true, "kinetic_energy": "Sr 77%"}, {"frequency_cm-1": 97, "symmetry": "A", "relative_intensity": 0, "raman_active": true, "kinetic_energy": "Sr 85%"}, {"frequency_cm-1": 103, "symmetry": "A", "relative_intensity": 0, "raman_active": true, "kinetic_energy": "Sr 82%"}, {"frequency_cm-1": 107, "symmetry": "A", "relative_intensity": 1, "raman_active": true, "kinetic_energy": "Sr 83%"}, {"frequency_cm-1": 110, "symmetry": "A", "relative_intensity": 0, "raman_active": true, "kinetic_energy": "Sr 77%"}, {"frequency_cm-1": 111, "symmetry": "A", "relative_intensity": 2, "raman_active": true, "kinetic_energy": "Sr 71%, O 16%"}, {"frequency_cm-1": 116, "symmetry": "A", "relative_intensity": 2, "raman_active": true, "kinetic_energy": "Sr 65%, O 21%"}, {"frequency_cm-1": 119, "symmetry": "A", "relative_intensity": 0, "raman_active": true, "kinetic_energy": "Sr 64%, Nb 18%, O 18%"}, {"frequency_cm-1": 126, "symmetry": "A", "relative_intensity": 0, "raman_active": true, "kinetic_energy": "Sr 69%, O 20%"}, {"frequency_cm-1": 129, "symmetry": "A", "relative_intensity": 0, "raman_active": true, "kinetic_energy": "Sr 78%"}, {"frequency_cm-1": 133, "symmetry": "A", "relative_intensity": 0, "raman_active": true, "kinetic_energy": "Sr 77%"}, {"frequency_cm-1": 134, "symmetry": "A", "relative_intensity": 0, "raman_active": true, "kinetic_energy": "Sr 69%, O 23%"}, {"frequency_cm-1": 136, "symmetry": "A", "relative_intensity": 0, "raman_active": true, "kinetic_energy": "Sr 78%, O 15%"}, {"frequency_cm-1": 139, "symmetry": "A", "relative_intensity": 0, "raman_active": true, "kinetic_energy": "Sr 72%, O 21%"}, {"frequency_cm-1": 142, "symmetry": "A", "relative_intensity": 5, "raman_active": true, "kinetic_energy": "Sr 72%, O 19%"}, {"frequency_cm-1": 143, "symmetry": "A", "relative_intensity": 3, "raman_active": true, "kinetic_energy": "Sr 76%, O 18%"}, {"frequency_cm-1": 147, "symmetry": "A", "relative_intensity": 1, "raman_active": true, "kinetic_energy": "Sr 74%, O 17%"}, {"frequency_cm-1": 148, "symmetry": "A", "relative_intensity": 7, "raman_active": true, "kinetic_energy": "Sr 80%"}, {"frequency_cm-1": 151, "symmetry": "A", "relative_intensity": 5, "raman_active": true, "kinetic_energy": "Sr 75%, O 15%"}, {"frequency_cm-1": 153, "symmetry": "A", "relative_intensity": 6, "raman_active": true, "kinetic_energy": "Sr 72%, O 20%"}, {"frequency_cm-1": 156, "symmetry": "A", "relative_intensity": 0, "raman_active": true, "kinetic_energy": "Sr 59%, O 35%"}, {"frequency_cm-1": 158, "symmetry": "A", "relative_intensity": 3, "raman_active": true, "kinetic_energy": "Sr 63%, O 32%"}, {"frequency_cm-1": 159, "symmetry": "A", "relative_intensity": 14, "raman_active": true, "kinetic_energy": "Sr 54%, O 36%"}, {"frequency_cm-1": 161, "symmetry": "A", "relative_intensity": 4, "raman_active": true, "kinetic_energy": "Sr 70%, O 23%"}, {"frequency_cm-1": 163, "symmetry": "A", "relative_intensity": 3, "raman_active": true, "kinetic_energy": "Sr 53%, O 38%"}, {"frequency_cm-1": 164, "symmetry": "A", "relative_intensity": 13, "raman_active": true, "kinetic_energy": "Sr 53%, O 35%"}, {"frequency_cm-1": 166, "symmetry": "A", "relative_intensity": 6, "raman_active": true, "kinetic_energy": "Sr 55%, O 41%"}, {"frequency_cm-1": 168, "symmetry": "A", "relative_intensity": 5, "raman_active": true, "kinetic_energy": "Sr 62%, O 26%"}, {"frequency_cm-1": 172, "symmetry": "A", "relative_intensity": 6, "raman_active": true, "kinetic_energy": "Sr 79%, O 15%"}, {"frequency_cm-1": 175, "symmetry": "A", "relative_intensity": 6, "raman_active": true, "kinetic_energy": "O 45%, Sr 43%"}, {"frequency_cm-1": 178, "symmetry": "A", "relative_intensity": 11, "raman_active": true, "kinetic_energy": "O 45%, Sr 44%"}, {"frequency_cm-1": 180, "symmetry": "A", "relative_intensity": 34, "raman_active": true, "kinetic_energy": "Sr 51%, O 38%"}, {"frequency_cm-1": 183, "symmetry": "A", "relative_intensity": 3, "raman_active": true, "kinetic_energy": "Sr 67%, O 30%"}, {"frequency_cm-1": 185, "symmetry": "A", "relative_intensity": 14, "raman_active": true, "kinetic_energy": "Sr 41%, O 41%, Nb 18%"}, {"frequency_cm-1": 188, "symmetry": "A", "relative_intensity": 25, "raman_active": true, "kinetic_energy": "Sr 43%, O 35%, Nb 22%"}, {"frequency_cm-1": 191, "symmetry": "A", "relative_intensity": 5, "raman_active": true, "kinetic_energy": "O 57%, Sr 39%"}, {"frequency_cm-1": 192, "symmetry": "A", "relative_intensity": 9, "raman_active": true, "kinetic_energy": "O 48%, Sr 42%"}, {"frequency_cm-1": 196, "symmetry": "A", "relative_intensity": 12, "raman_active": true, "kinetic_energy": "Sr 49%, O 44%"}, {"frequency_cm-1": 198, "symmetry": "A", "relative_intensity": 6, "raman_active": true, "kinetic_energy": "O 66%, Sr 30%"}, {"frequency_cm-1": 201, "symmetry": "A", "relative_intensity": 3, "raman_active": true, "kinetic_energy": "O 75%, Sr 20%"}, {"frequency_cm-1": 205, "symmetry": "A", "relative_intensity": 8, "raman_active": true, "kinetic_energy": "O 76%, Sr 19%"}, {"frequency_cm-1": 212, "symmetry": "A", "relative_intensity": 7, "raman_active": true, "kinetic_energy": "O 57%, Sr 39%"}, {"frequency_cm-1": 217, "symmetry": "A", "relative_intensity": 0, "raman_active": true, "kinetic_energy": "O 68%, Sr 30%"}, {"frequency_cm-1": 217, "symmetry": "A", "relative_intensity": 32, "raman_active": true, "kinetic_energy": "O 51%, Sr 29%, Nb 21%"}, {"frequency_cm-1": 222, "symmetry": "A", "relative_intensity": 3, "raman_active": true, "kinetic_energy": "O 41%, Sr 35%, Nb 24%"}, {"frequency_cm-1": 229, "symmetry": "A", "relative_intensity": 1, "raman_active": true, "kinetic_energy": "O 63%, Sr 21%, Nb 16%"}, {"frequency_cm-1": 236, "symmetry": "A", "relative_intensity": 4, "raman_active": true, "kinetic_energy": "O 74%"}, {"frequency_cm-1": 238, "symmetry": "A", "relative_intensity": 6, "raman_active": true, "kinetic_energy": "O 66%, Nb 17%, Sr 17%"}, {"frequency_cm-1": 246, "symmetry": "A", "relative_intensity": 0, "raman_active": true, "kinetic_energy": "O 87%", "motion": "bends NbO₆ groups"}, {"frequency_cm-1": 252, "symmetry": "A", "relative_intensity": 0, "raman_active": true, "kinetic_energy": "O 81%"}, {"frequency_cm-1": 255, "symmetry": "A", "relative_intensity": 3, "raman_active": true, "kinetic_energy": "O 56%, Sr 27%, Nb 17%"}, {"frequency_cm-1": 262, "symmetry": "A", "relative_intensity": 0, "raman_active": true, "kinetic_energy": "O 88%", "motion": "bends NbO₆ groups"}, {"frequency_cm-1": 267, "symmetry": "A", "relative_intensity": 0, "raman_active": true, "kinetic_energy": "O 89%"}, {"frequency_cm-1": 268, "symmetry": "A", "relative_intensity": 0, "raman_active": true, "kinetic_energy": "O 81%", "motion": "bends NbO₆ groups"}, {"frequency_cm-1": 274, "symmetry": "A", "relative_intensity": 0, "raman_active": true, "kinetic_energy": "O 92%"}, {"frequency_cm-1": 276, "symmetry": "A", "relative_intensity": 0, "raman_active": true, "kinetic_energy": "O 92%"}, {"frequency_cm-1": 285, "symmetry": "A", "relative_intensity": 2, "raman_active": true, "kinetic_energy": "O 91%", "motion": "bends NbO₆ groups"}, {"frequency_cm-1": 295, "symmetry": "A", "relative_intensity": 0, "raman_active": true, "kinetic_energy": "O 90%", "motion": "bends NbO₅ groups"}, {"frequency_cm-1": 303, "symmetry": "A", "relative_intensity": 3, "raman_active": true, "kinetic_energy": "O 81%"}, {"frequency_cm-1": 315, "symmetry": "A", "relative_intensity": 54, "raman_active": true, "kinetic_energy": "O 50%, Nb 45%", "motion": "bends NbO₆ groups"}, {"frequency_cm-1": 318, "symmetry": "A", "relative_intensity": 57, "raman_active": true, "kinetic_energy": "O 51%, Nb 44%", "motion": "bends NbO₆ groups"}, {"frequency_cm-1": 324, "symmetry": "A", "relative_intensity": 55, "raman_active": true, "kinetic_energy": "O 58%, Nb 39%", "motion": "bends NbO₆ groups"}, {"frequency_cm-1": 328, "symmetry": "A", "relative_intensity": 90, "raman_active": true, "kinetic_energy": "O 57%, Nb 39%", "motion": "bends NbO₆ groups"}, {"frequency_cm-1": 336, "symmetry": "A", "relative_intensity": 85, "raman_active": true, "kinetic_energy": "O 67%, Nb 31%"}, {"frequency_cm-1": 342, "symmetry": "A", "relative_intensity": 0, "raman_active": true, "kinetic_energy": "O 76%, Nb 22%", "motion": "bends NbO₅ groups"}, {"frequency_cm-1": 347, "symmetry": "A", "relative_intensity": 2, "raman_active": true, "kinetic_energy": "O 75%, Nb 23%", "motion": "bends NbO₅ groups"}, {"frequency_cm-1": 354, "symmetry": "A", "relative_intensity": 16, "raman_active": true, "kinetic_energy": "O 65%, Nb 34%", "motion": "bends NbO₅ groups"}, {"frequency_cm-1": 358, "symmetry": "A", "relative_intensity": 16, "raman_active": true, "kinetic_energy": "O 65%, Nb 34%", "motion": "bends NbO₅ groups"}, {"frequency_cm-1": 375, "symmetry": "A", "relative_intensity": 7, "raman_active": true, "kinetic_energy": "O 94%", "motion": "bends NbO₅ groups"}, {"frequency_cm-1": 385, "symmetry": "A", "relative_intensity": 15, "raman_active": true, "kinetic_energy": "O 90%", "motion": "bends NbO₆ groups"}, {"frequency_cm-1": 390, "symmetry": "A", "relative_intensity": 2, "raman_active": true, "kinetic_energy": "O 97%", "motion": "bends NbO₆ groups"}, {"frequency_cm-1": 391, "symmetry": "A", "relative_intensity": 1, "raman_active": true, "kinetic_energy": "O 96%", "motion": "bends NbO₆ groups"}, {"frequency_cm-1": 393, "symmetry": "A", "relative_intensity": 6, "raman_active": true, "kinetic_energy": "O 97%", "motion": "bends NbO₆ groups"}, {"frequency_cm-1": 393, "symmetry": "A", "relative_intensity": 2, "raman_active": true, "kinetic_energy": "O 96%"}, {"frequency_cm-1": 395, "symmetry": "A", "relative_intensity": 0, "raman_active": true, "kinetic_energy": "O 96%", "motion": "bends NbO₆ groups"}, {"frequency_cm-1": 398, "symmetry": "A", "relative_intensity": 10, "raman_active": true, "kinetic_energy": "O 94%", "motion": "bends NbO₅ groups"}, {"frequency_cm-1": 413, "symmetry": "A", "relative_intensity": 0, "raman_active": true, "kinetic_energy": "O 91%", "motion": "bends NbO₆ groups"}, {"frequency_cm-1": 425, "symmetry": "A", "relative_intensity": 1, "raman_active": true, "kinetic_energy": "O 96%", "motion": "bends NbO₆ groups"}, {"frequency_cm-1": 433, "symmetry": "A", "relative_intensity": 1, "raman_active": true, "kinetic_energy": "O 96%", "motion": "bends NbO₆ groups"}, {"frequency_cm-1": 465, "symmetry": "A", "relative_intensity": 20, "raman_active": true, "kinetic_energy": "O 97%"}, {"frequency_cm-1": 471, "symmetry": "A", "relative_intensity": 37, "raman_active": true, "kinetic_energy": "O 97%"}, {"frequency_cm-1": 473, "symmetry": "A", "relative_intensity": 31, "raman_active": true, "kinetic_energy": "O 98%", "motion": "stretches Nb–O antisymmetrically"}, {"frequency_cm-1": 475, "symmetry": "A", "relative_intensity": 5, "raman_active": true, "kinetic_energy": "O 98%", "motion": "bends NbO₅ groups"}, {"frequency_cm-1": 481, "symmetry": "A", "relative_intensity": 21, "raman_active": true, "kinetic_energy": "O 97%", "motion": "stretches Nb–O antisymmetrically"}, {"frequency_cm-1": 486, "symmetry": "A", "relative_intensity": 3, "raman_active": true, "kinetic_energy": "O 100%", "motion": "stretches Nb–O antisymmetrically"}, {"frequency_cm-1": 497, "symmetry": "A", "relative_intensity": 36, "raman_active": true, "kinetic_energy": "O 96%", "motion": "stretches Nb–O antisymmetrically"}, {"frequency_cm-1": 502, "symmetry": "A", "relative_intensity": 4, "raman_active": true, "kinetic_energy": "O 97%", "motion": "stretches Nb–O antisymmetrically"}, {"frequency_cm-1": 503, "symmetry": "A", "relative_intensity": 20, "raman_active": true, "kinetic_energy": "O 97%", "motion": "stretches Nb–O antisymmetrically"}, {"frequency_cm-1": 505, "symmetry": "A", "relative_intensity": 31, "raman_active": true, "kinetic_energy": "O 96%", "motion": "stretches Nb–O antisymmetrically"}, {"frequency_cm-1": 512, "symmetry": "A", "relative_intensity": 41, "raman_active": true, "kinetic_energy": "O 97%", "motion": "stretches Nb–O antisymmetrically"}, {"frequency_cm-1": 523, "symmetry": "A", "relative_intensity": 16, "raman_active": true, "kinetic_energy": "O 98%", "motion": "stretches Nb–O antisymmetrically"}, {"frequency_cm-1": 524, "symmetry": "A", "relative_intensity": 15, "raman_active": true, "kinetic_energy": "O 99%", "motion": "stretches Nb–O antisymmetrically"}, {"frequency_cm-1": 536, "symmetry": "A", "relative_intensity": 46, "raman_active": true, "kinetic_energy": "O 94%", "motion": "stretches Nb–O antisymmetrically"}, {"frequency_cm-1": 582, "symmetry": "A", "relative_intensity": 100, "raman_active": true, "kinetic_energy": "O 89%", "motion": "stretches Nb–O antisymmetrically"}, {"frequency_cm-1": 607, "symmetry": "A", "relative_intensity": 32, "raman_active": true, "kinetic_energy": "O 88%", "motion": "stretches Nb–O antisymmetrically"}, {"frequency_cm-1": 609, "symmetry": "A", "relative_intensity": 13, "raman_active": true, "kinetic_energy": "O 88%", "motion": "stretches Nb–O antisymmetrically"}, {"frequency_cm-1": 666, "symmetry": "A", "relative_intensity": 0, "raman_active": true, "kinetic_energy": "O 84%", "motion": "stretches Nb–O antisymmetrically"}, {"frequency_cm-1": 723, "symmetry": "A", "relative_intensity": 24, "raman_active": true, "kinetic_energy": "O 82%, Nb 18%", "motion": "stretches Nb–O antisymmetrically"}, {"frequency_cm-1": 726, "symmetry": "A", "relative_intensity": 2, "raman_active": true, "kinetic_energy": "O 98%", "motion": "stretches Nb–O symmetrically"}, {"frequency_cm-1": 728, "symmetry": "A", "relative_intensity": 0, "raman_active": true, "kinetic_energy": "O 99%", "motion": "stretches Nb–O symmetrically"}, {"frequency_cm-1": 754, "symmetry": "A", "relative_intensity": 2, "raman_active": true, "kinetic_energy": "O 80%, Nb 19%", "motion": "stretches Nb–O antisymmetrically"}, {"frequency_cm-1": 776, "symmetry": "A", "relative_intensity": 4, "raman_active": true, "kinetic_energy": "O 98%", "motion": "stretches Nb–O"}, {"frequency_cm-1": 778, "symmetry": "A", "relative_intensity": 5, "raman_active": true, "kinetic_energy": "O 98%", "motion": "stretches Nb–O"}]}, "structure": {"cell": {"a": 5.952, "b": 5.962, "c": 19.284, "alpha": 81.7, "beta": 82.42, "gamma": 60.09}, "sites": [["Sr", "1a", 0, 0, 0], ["Sr", "1a", 0.0257, 0.081, 0.8166], ["Sr", "1a", 0.177, 0.2625, 0.402], ["Sr", "1a", 0.2273, 0.3586, 0.2186], ["Sr", "1a", 0.3091, 0.3161, 0.0301], ["Sr", "1a", 0.3882, 0.4441, 0.689], ["Sr", "1a", 0.4734, 0.5877, 0.5004], ["Sr", "1a", 0.5252, 0.6342, 0.3178], ["Sr", "1a", 0.6641, 0.7178, 0.9011], ["Sr", "1a", 0.6924, 0.7954, 0.7183], ["Sr", "1a", 0.8271, 0.8905, 0.5292], ["Sr", "1a", 0.8774, 0.0428, 0.1888], ["Nb", "1a", 0.0281, 0.2454, 0.6093], ["Nb", "1a", 0.342, 0.3997, 0.8596], ["Nb", "1a", 0.6742, 0.6796, 0.1093], ["Nb", "1a", 0.8483, 0.9568, 0.359], ["O", "1a", 0.0065, 0.6797, 0.1093], ["O", "1a", 0.0528, 0.5182, 0.7954], ["O", "1a", 0.0836, 0.0691, 0.2964], ["O", "1a", 0.0968, 0.6719, 0.9236], ["O", "1a", 0.1479, 0.7031, 0.4167], ["O", "1a", 0.1601, 0.0632, 0.529], ["O", "1a", 0.1831, 0.4761, 0.5817], ["O", "1a", 0.2153, 0.1081, 0.6901], ["O", "1a", 0.2337, 0.1548, 0.9126], ["O", "1a", 0.4443, 0.6453, 0.802], ["O", "1a", 0.4863, 0.8041, 0.0288], ["O", "1a", 0.5194, 0.0392, 0.1369], ["O", "1a", 0.5411, 0.5553, 0.1898], ["O", "1a", 0.5443, 0.2005, 0.3047], ["O", "1a", 0.5903, 0.1199, 0.7984], ["O", "1a", 0.6244, 0.8425, 0.422], ["O", "1a", 0.6283, 0.2911, 0.9244], ["O", "1a", 0.6967, 0.5777, 0.6097], ["O", "1a", 0.7522, 0.2404, 0.4214], ["O", "1a", 0.7976, 0.0904, 0.6361], ["O", "1a", 0.9023, 0.32, 0.0817], ["O", "1a", 0.9294, 0.6883, 0.2941]], "relaxed_in": "r²SCAN", "starting_structure": "a calculated one from the Alexandria database"}, "ground_state": {"method": "r²SCAN", "program": "dft", "energy_above_hull_meV_per_atom": 0, "magnetic_order": "none"}, "notes_on_the_results": {"notes": ["The second strongest line, at 328 cm⁻¹, is 90% as strong as the strongest, so a small error could make them change places.", "The Born charges, as means over directions and each element's atoms, are 2.56 for Sr, 5.46 for Nb and −2.39 for O. A line's dipole needn't follow from the mean Born charges, since their principal values run from 1.87 to 3.03 for Sr, from 3.98 to 6.27 for Nb and from −3.95 to −1.17 for O."]}, "run_times": {"this_property": ["r²SCAN DFPT Γ-point phonons, permittivity and Born charges with their ground state (38 atoms, 16 k-points, further k-points of its own for the field's response): 7.5 min on 16 vCPUs (Intel Xeon)."]}}